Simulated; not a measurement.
{"formula": "La5Pt2Sn", "space_group": "I4/mcm", "property": "plasma frequency and Fermi velocity", "method": {"name": "r²SCAN", "program": "The DFT code and BoltzTraP2 26.3.1", "known_error": "In our tests on 28 metals, its plasma frequencies missed the measured ones by 13% in the median and were mostly too high, most of all in the magnets Fe and FeSn, at 1.7 and 2.6 times the measured."}, "notes": ["BoltzTraP2 interpolated the bands from 2041 irreducible k-points. The sums over the Fermi surface are at 300 K, without spin–orbit coupling. The plasma frequency is Drude's, unscreened. All electrons are taken to have one mean free path λ, which isn't calculated. Correlations that make electrons heavier are left out.", "These are the figures of the magnetic order that is given, and can change much with that order."], "caution": "The crystal's structure or ground state is in some doubt; see the notes after the results.", "structure": {"cell": {"a": 8.261, "c": 14.054}, "sites": [["La", "4c", 0, 0, 0], ["La", "16l", 0.1587, 0.6587, 0.1371], ["Pt", "8h", 0.362, 0.862, 0], ["Sn", "4a", 0, 0, 0.25]], "relaxed_in": "r²SCAN", "starting_structure": "a calculated one from the Alexandria database"}, "values": {"plasma_frequency_eV": 2.2, "rms_fermi_velocity_1e5_m_per_s": 2.58, "resistivity_times_mean_free_path_1e-16_ohm_m2": 28.7, "lowest_plasma_frequency_eV": 1.89, "highest_plasma_frequency_eV": 2.33, "resistivity_times_mean_free_path_along_best_axis_1e-16_ohm_m2": 26.1, "resistivity_times_mean_free_path_along_worst_axis_1e-16_ohm_m2": 35.6, "spin_polarisation_of_current_percent": 7}, "ground_state": {"method": "r²SCAN", "program": "dft", "energy_above_hull_meV_per_atom": 10, "magnetic_order": "ferromagnetic"}, "notes_on_the_results": {"notes": ["The plasma frequency is 2.33 eV in the ab plane and 1.89 along c, with a root mean square of 2.20.", "The resistivity times λ is 26.1 × 10⁻¹⁶ Ω m² in the ab plane and 35.6 along c, with a harmonic mean of 28.7.", "The mean plasma frequency is 1.61 eV for the majority spin and 1.49 eV for the minority spin, which add in squares. In these sums the two spins have 0.45 and 0.38 states per eV and atom, with root-mean-square velocities of 2.57 and 2.60 × 10⁵ m/s. With one relaxation time, the current's spin polarisation is 7%, in favour of the majority spin.", "The remaining notes are on the crystal's structure and ground state.", "DFT often gives a metal weak moments that the real one lacks, so this one's may not be real."]}, "run_times": {"this_property": ["r²SCAN single point with band energies, 16 runs (16 atoms, 200 k-points, spin-polarised): from 39 s (bands at 50 k-points) to 4.4 min (bands at 320 k-points) on 16 vCPUs (AMD EPYC), summing to 39 min.", "BoltzTraP2, band interpolation and Boltzmann transport, 6 runs (16 atoms): from 5 s (21 bands, 27 irreducible k-points) to 60 s (23 bands, 2,041 irreducible k-points) on 4 vCPUs (AMD EPYC), summing to 1.7 min.", "Together these used 11 vCPU-hours."]}}